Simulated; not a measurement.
{"formula": "CaSc2S4", "space_group": "Cmcm", "property": "relaxed structure and formation energy", "method": {"name": "r²SCAN", "program": "dft", "known_error": "On compounds other than oxides and halides in our tests, it missed measured formation enthalpies by 0.06 eV per atom and volumes by 1.6% on average. Its competing phases and elements may have used any of our builds. Put on one zero, their energies agreed within 0.13 meV per atom in nine of ten, but about one magnetic run in fifty ended in another state."}, "notes": ["A learned potential took the relaxation's first steps, and DFT finished it. No distortion of lower symmetry was looked for, except any that an order of spins or orbitals brings, so the crystal may be unstable against one.", "The hull is built from a list of measured and predicted phases of these elements, in the same method. Most of those were relaxed by a learned potential and then loosely by DFT, which in a few left the potential's cell as it was.", "In our tests the cohesive energies of 22 transition metals missed by 0.4 eV per atom on average, and a compound carries its elements' errors in proportion.", "A label such as S1 counts that element's sites, in the structure's order.", "The formation energy is relative to fcc Ca, hcp Sc (ferromagnetic in r²SCAN, unlike the real metal; the moments lower that metal by about 40 meV per Sc atom) and orthorhombic S₈.", "The gap in r²SCAN is typically 20 to 30% too narrow, by our tests."], "structure": {"cell": {"a": 3.73, "b": 12.241, "c": 12.747}, "sites": [["Ca", "4c", 0, 0.1123, 0.25], ["Sc", "8f", 0, 0.3657, 0.069], ["S", "4a", 0, 0, 0], ["S", "4c", 0, 0.4468, 0.25], ["S", "8f", 0, 0.2704, 0.6138]], "relaxed_in": "r²SCAN", "before_relaxation": {"source": "a calculated one from the Alexandria database", "space_group": "Cmcm", "cell": {"a": 3.739, "b": 12.259, "c": 12.787}, "sites": [["Ca", "4c", 0, 0.1117, 0.25], ["Sc", "8f", 0, 0.3656, 0.0688], ["S", "4a", 0, 0, 0], ["S", "4c", 0, 0.4462, 0.25], ["S", "8f", 0, 0.2704, 0.614]]}}, "values": {"formation_energy_eV_per_atom": -2.267, "energy_above_hull_meV_per_atom": 10, "cohesive_energy_eV_per_atom": 5.4, "band_gap_eV": 1.16, "gap_is_direct": false, "least_direct_gap_eV": 1.61, "density_g_per_cm3": 2.95, "volume_Å3_per_atom": 20.79, "magnetic_order": "none", "dimensions_of_bonding": 3, "is_polar": false, "nearest_neighbours_Å": {"Sc–S": 2.51, "Ca–S": 2.75}, "neighbours": {"Ca": "8 S (2 at 2.75, 4 at 2.92 and 2 at 3.47 Å) [1 more S at 4.09 Å]", "Sc": "6 S at 2.51 to 2.64 Å [ScS₆ octahedron, angles 85 to 93°]", "S1": "4 Sc at 2.64 Å and 2 Ca at 3.47 Å", "S2": "2 Sc at 2.51 Å and 2 Ca at 2.75 Å", "S3": "3 Sc (2 at 2.57 and 1 at 2.61 Å) and 2 Ca at 2.92 Å"}, "shortest_distances_of_other_pairs_Å": {"Sc–Sc": 3.73, "Ca–Ca": 3.73, "Ca–Sc": 3.86}, "lowest_mixture_of_other_formulas": [{"formula": "Sc2S3", "space_group": "Fddd", "share_of_atoms": 0.714, "formation_energy_eV_per_atom": -2.197, "structure_is_from": "the Materials Project"}, {"formula": "CaS", "space_group": "Fm-3m", "share_of_atoms": 0.286, "formation_energy_eV_per_atom": -2.461, "structure_is_from": "the Materials Project"}], "energy_above_that_mixture_meV_per_atom": 6}, "measured": ["Measured on CaSc2S4 (Pnma): volume 20.63 Å³/atom (diffraction)."], "notes_on_the_results": {"notes": ["Through its 8 S, Ca shares faces with 2 Ca, edges with 10 Sc, and corners with 2 Ca and 4 Sc. Through its 6 S, Sc shares edges with 5 Ca and 5 Sc, and corners with 2 Ca and 3 Sc (Sc–S–Sc 133 to 180°).", "The crystal lies 10 meV per atom above another structure of this formula, a measured one (COD 2106988) in space group Pnma. That structure has a formation energy of −2.277 eV per atom and 20.8 Å³ per atom, and is listed with 28 atoms in its primitive cell. On its own mesh of k-points, that structure's gap is 1.6 eV in r²SCAN.", "No moments survive from a start with parallel spins.", "The band gap is indirect, from Γ to the zone-boundary point k = (0, 1, 0). The least direct gap lies at a point near k = (0, 0.66, 0). Here k is in the reciprocal axes of the conventional cell."]}, "run_times": {"relaxation_and_ground_state": ["The learned potential PET-MAD, first guess at the structure, which DFT may not use (14 atoms): 12 s on 4 vCPUs (Intel Xeon).", "r²SCAN single point, 2 runs (14 atoms): 15 s (180 k-points) and 20 s (40 k-points, spin-polarised) on 4 vCPUs (AMD EPYC).", "r²SCAN relaxation (14 atoms, 40 k-points, 5 steps): 18 s on 4 vCPUs (AMD EPYC).", "r²SCAN single point with band energies (14 atoms, 40 k-points, bands at 50 k-points): 7 s on 16 vCPUs (AMD EPYC).", "r²SCAN single point with band energies, 3 runs (14 atoms, 40 k-points): from 8 s (bands at 7 k-points) to 12 s (bands at 17 k-points) on 4 vCPUs (AMD EPYC), summing to 31 s.", "Together these used 8.3 vCPU-minutes."]}}